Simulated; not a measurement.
{"formula": "LaPt2Zn3", "space_group": "C2/m", "property": "relaxed structure and formation energy", "method": {"name": "r²SCAN", "program": "our DFT code", "known_error": "On alloys and other crystals with few anions or none in our tests, it missed measured formation enthalpies by 0.05 eV per atom and volumes by 1.5% on average. Its competing phases and elements may have used any of our builds. Put on one zero, their energies agreed within 0.13 meV per atom in nine of ten, but about one magnetic run in fifty ended in another state."}, "notes": ["A learned potential took the relaxation's first steps, and DFT finished it. No distortion of lower symmetry was looked for, except any that an order of spins or orbitals brings, so the crystal may be unstable against one.", "The values with spin–orbit coupling rest on a further run, with no atom moved. All the others leave it out. In our tests on six compounds, our DFT code and VASP differed by 0.01 eV per atom on average in the coupling's effect on the formation energy.", "The hull is built from a list of measured and predicted phases of these elements, in the same method. Most of those were relaxed by a learned potential and then loosely by DFT, which in a few left the potential's cell as it was.", "In our tests the cohesive energies of 22 transition metals missed by 0.4 eV per atom on average, and a compound carries its elements' errors in proportion.", "The states at the Fermi level are averaged over about 0.1 eV.", "A label such as Pt1 counts that element's sites, in the structure's order.", "The formation energy is relative to double hcp La, fcc Pt and hcp Zn."], "caution": "Some of these results are doubtful; see the notes after them.", "structure": {"cell": {"a": 15.848, "b": 4.11, "c": 7.829, "beta": 117.44}, "sites": [["La", "4i", 0.146, 0, 0.0572], ["Pt", "4i", 0.2004, 0, 0.6905], ["Pt", "4i", 0.4834, 0, 0.8189], ["Zn", "4i", 0.0382, 0, 0.3837], ["Zn", "4i", 0.3131, 0, 0.5399], ["Zn", "4i", 0.4048, 0, 0.3331]], "relaxed_in": "r²SCAN", "before_relaxation": {"source": "a calculated one from the Alexandria database", "space_group": "C2/m", "cell": {"a": 15.896, "b": 4.165, "c": 7.92, "beta": 117.72}, "sites": [["La", "4i", 0.1445, 0, 0.0558], ["Pt", "4i", 0.2036, 0, 0.6983], ["Pt", "4i", 0.4831, 0, 0.8202], ["Zn", "4i", 0.0402, 0, 0.3857], ["Zn", "4i", 0.3125, 0, 0.5365], ["Zn", "4i", 0.4017, 0, 0.3231]]}}, "values": {"formation_energy_eV_per_atom": -0.746, "energy_above_hull_meV_per_atom": 59, "cohesive_energy_eV_per_atom": 4.03, "band_gap_eV": 0.0, "states_at_fermi_level_per_eV_per_atom": 0.4, "unenhanced_sommerfeld_coefficient_mJ_per_K2_per_mol_of_atoms": 0.95, "density_g_per_cm3": 10.64, "volume_Å3_per_atom": 18.86, "magnetic_order": "none", "formation_energy_with_spin_orbit_eV_per_atom": -0.726, "band_gap_with_spin_orbit_eV": 0.0, "states_at_fermi_level_with_spin_orbit_per_eV_per_atom": 0.41, "dimensions_of_bonding": 3, "is_polar": false, "nearest_neighbours_Å": {"Pt–Zn": 2.52, "La–Pt": 3.1}, "neighbours": {"La": "7 Pt at 3.10 to 3.36 Å and 8 Zn at 3.34 to 3.67 Å", "Pt1": "6 Zn at 2.55 to 2.68 Å and 3 La (2 at 3.10 and 1 at 3.36 Å)", "Pt2": "4 Zn (2 at 2.52, 1 at 2.55 and 1 at 2.57 Å), 1 Pt at 2.64 Å and 4 La (2 at 3.15 and 2 at 3.35 Å)", "Zn1": "3 Pt (2 at 2.52 and 1 at 2.59 Å), 7 Zn at 2.61 to 2.97 Å and 2 La at 3.34 and 3.67 Å [1 more Pt at 3.55 Å]", "Zn2": "4 Pt (1 at 2.55, 1 at 2.57 and 2 at 2.68 Å), 5 Zn (1 at 2.63, 2 at 2.73 and 2 at 2.97 Å) and 3 La (1 at 3.47 and 2 at 3.57 Å)", "Zn3": "3 Pt (1 at 2.55 and 2 at 2.60 Å), 6 Zn at 2.63 to 2.94 Å and 3 La (2 at 3.46 and 1 at 3.65 Å) [1 more Pt at 3.41 Å]"}, "lowest_mixture_of_other_formulas": [{"formula": "LaPt2Zn4", "space_group": "P4_2/mnm", "share_of_atoms": 0.583, "formation_energy_eV_per_atom": -0.74, "structure_is_from": "Alexandria"}, {"formula": "LaPt2Zn2", "space_group": "I4/mmm", "share_of_atoms": 0.417, "formation_energy_eV_per_atom": -0.898, "structure_is_from": "OQMD"}], "energy_above_that_mixture_meV_per_atom": 59}, "notes_on_the_results": {"notes": ["Another structure of this formula, one built by analogy with a form of LaNi₂Zn₃, in space group P6/mmm, lies 30 meV per atom below the crystal. That structure has a formation energy of −0.777 eV per atom and 18.1 Å³ per atom, and is listed with 6 atoms in its primitive cell. On its own mesh of k-points, that structure's gap is zero in r²SCAN.", "No lower state came from starting with parallel spins."]}, "run_times": {"relaxation_and_ground_state": ["The learned potential PET-MAD, first guess at the structure, which DFT may not use (12 atoms): 10 s on 4 vCPUs (AMD EPYC).", "Our DFT code, r²SCAN single point, 2 runs (12 atoms): 15 s (144 k-points, light settings) and 39 s (48 k-points, spin-polarised) on 4 vCPUs (Intel Xeon).", "Our DFT code, r²SCAN single point, 3 runs (12 atoms): from 4 s to 17 s (both of those: 144 k-points, spin-polarised, light settings) on 16 vCPUs, summing to 28 s.", "Our DFT code, r²SCAN relaxation, 2 runs (12 atoms): 27 s (384 k-points, 5 steps) and 28 s (200 k-points, 6 steps) on 16 vCPUs (Intel Xeon).", "Our DFT code, r²SCAN single point with band energies (12 atoms, 200 k-points, bands at 282 k-points): 21 s on 16 vCPUs (Intel Xeon).", "Our DFT code, r²SCAN single point with density of states (12 atoms, 80 k-points, 640-point k-mesh for the density of states): 13 s on 16 vCPUs (AMD EPYC).", "Our DFT code, r²SCAN+SOC single point with density of states (12 atoms, 80 k-points, 640-point k-mesh for the density of states): 99 s on 16 vCPUs (Intel Xeon).", "Together these used 62 vCPU-minutes."]}}